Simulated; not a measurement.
{"formula": "Al2Te3", "space_group": "Cc", "property": "spin–orbit splittings at the band edges", "method": {"name": "r²SCAN with spin–orbit coupling", "program": "dft", "known_error": "In our tests on 11 semiconductors with no atom heavier than tellurium, r²SCAN's split-off energies were typically 5% under the measured ones (in Carrier and Wei, arXiv:cond-mat/0403409), while its gaps are usually too narrow, and its spin splittings have had only one test against measurement (Sakano et al., arXiv:1205.3005)."}, "notes": ["The bands, and so the gap, were made self-consistent with spin–orbit coupling, with no atom moved.", "Coordinates of k are in the reciprocal axes of the conventional cell.", "The remaining notes are on the crystal's structure and ground state.", "The gap in r²SCAN+rVV10 is typically 20 to 30% too narrow, by our tests.", "With spin–orbit coupling a gap in r²SCAN+rVV10 is usually too narrow, so it needn't be nearer the real one than the gap without."], "caution": "The crystal's structure or ground state is in some doubt; see the notes after the results.", "values": {"r²SCAN_gap_without_the_coupling_eV": 1.75, "r²SCAN_gap_with_the_coupling_eV": 1.62, "valence_top_at": "near k = (0.03, 0.01, 0)", "conduction_bottom_at": "near k = (0.99, 0.32, −0.31)", "valence_spin_splitting_meV": 4, "valence_spin_splitting_coefficient_α_eV_Å": 0.15, "conduction_spin_splitting_meV": 53}, "measured": ["Measured on Al2Te3 (phase not stated): band gap 2.5 eV."], "structure": {"cell": {"a": 12.688, "b": 7.289, "c": 8.001, "beta": 120.5}, "sites": [["Al", "4a", 0, 0.0657, 0], ["Al", "4a", 0.1607, 0.4051, 0.4919], ["Te", "4a", 0.0237, 0.4184, 0.1069], ["Te", "4a", 0.2095, 0.0847, 0.6382], ["Te", "4a", 0.3627, 0.3961, 0.1146]], "relaxed_in": "r²SCAN+rVV10", "starting_structure": "a calculated one from the Materials Project"}, "ground_state": {"method": "r²SCAN+rVV10", "program": "dft", "energy_above_hull_meV_per_atom": 5, "magnetic_order": "none"}, "notes_on_the_results": {"notes": ["Without the coupling, neither edge is a threefold level that lies clear of the other bands, so no split-off energy is given.", "Spins at the valence edge: the band's two branches lie 4.3 meV apart. The edge lies 0.016 Å⁻¹ from Γ, where time reversal makes them meet, and under 1 meV higher than the band there. Near Γ they part by 2αk, with a linear coefficient α of 0.15 eV Å roughly along [1 0 1] and next to nothing across it. The spins keep mostly to one axis, along [0 1 0]. Their component along it makes up 98% of their squared length, with each direction of k weighted by its splitting squared. Rashba's pattern makes up 38% of the spins' squared length, with the same weights.", "Spins at the conduction edge: the band's two branches lie 53 meV apart. The edge is a valley away from the k-points at which time reversal makes them meet, so it has no linear coefficient. Of such points the band comes nearest to the edge at the zone-boundary point k = (0.5, 0.5, −0.5), 41 meV higher, near which its branches part by 2αk, with α of 0.33 eV Å roughly along [1 3 0], 0.07 along [1 −2 −3], and next to nothing at right angles to both.", "The remaining notes are on the crystal's structure and ground state.", "The crystal lies 5 meV per atom above another structure of this formula, one from the Materials Project in space group P2_1/c."]}, "run_times": {"this_property": ["r²SCAN single point, 2 runs (10 atoms): 13 s (120 k-points) and 18 s (30 k-points) on 4 vCPUs (AMD EPYC).", "r²SCAN single point with band energies, 4 runs (10 atoms, 30 k-points): from 32 s (bands at 30 k-points) to 35 s (bands at 15 k-points) on 4 vCPUs, summing to 2.2 min.", "r²SCAN+SOC single point with band energies (10 atoms, 30 k-points, with a search for the band edges over many further k-points): 43 s on 16 vCPUs (AMD EPYC).", "Together these used 22 vCPU-minutes."]}}